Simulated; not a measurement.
{"material": "amorphous Sb₁₇As₁₁Se₆₁S₁₁", "nominal_atomic_percent": {"As": 11.0, "S": 11.0, "Sb": 17.0, "Se": 61.0}, "how_its_cells_were_made": "A learned potential (a NEP) cooled 6 melts of about 100 atoms (starting temperature 1200 K) at 0.7 K/ps, under 0.3 GPa, and another, PET-MAD, annealed them. VASP, in r²SCAN+rVV10 without spin, then relaxed each glass's atoms and volume at 0 K. The melts were cooled under a load, which was chosen to bring six trial glasses near their measured densities. So fast a quench leaves more disorder than a real glass has, and the composition may really crystallise or unmix.", "cell": "Number 5 of 6. One cell's values scatter about the glass's.", "atoms_in_the_cell": {"As": 11, "S": 11, "Sb": 17, "Se": 61}, "structure": {"method": "A learned potential's quench, last relaxed in r²SCAN+rVV10 by our DFT code.", "cubic_cell_side_angstrom": 14.448, "positions_angstrom": {"As": [[14.33, 7.28, 4.37], [2.83, 4.9, 10.64], [13.46, 1.25, 1.59], [3.18, 6.31, 3.83], [0.63, 10.85, 9.95], [7.66, 2.8, 5.45], [13.99, 7.83, 1.21], [3.0, 1.19, 6.29], [6.62, 5.16, 13.11], [8.65, 7.72, 11.74], [14.03, 2.4, 12.21]], "S": [[7.29, 8.35, 2.28], [2.6, 2.77, 7.91], [12.45, 4.94, 10.52], [10.8, 2.98, 2.69], [1.55, 8.3, 0.3], [13.16, 6.54, 13.94], [6.89, 9.51, 5.54], [9.91, 13.08, 10.35], [2.62, 13.74, 7.58], [11.89, 1.44, 14.39], [14.26, 3.94, 10.44]], "Sb": [[4.21, 11.75, 11.23], [5.92, 14.13, 0.21], [0.85, 10.51, 13.85], [2.23, 1.39, 0.19], [9.68, 1.51, 1.08], [6.34, 3.95, 8.33], [0.16, 2.27, 7.74], [4.56, 10.49, 0.63], [11.2, 4.6, 8.05], [9.11, 1.51, 9.46], [10.88, 6.92, 0.33], [8.92, 8.85, 6.85], [3.99, 6.71, 7.83], [3.87, 11.95, 6.39], [11.31, 13.97, 12.24], [11.12, 2.24, 5.01], [10.28, 10.67, 10.05]], "Se": [[1.95, 6.91, 9.71], [8.99, 0.8, 5.62], [12.91, 7.22, 10.38], [11.45, 2.08, 8.36], [0.41, 3.1, 1.11], [7.92, 9.8, 10.73], [5.14, 8.13, 1.8], [0.43, 7.88, 6.86], [3.69, 13.27, 13.74], [6.67, 7.55, 13.08], [14.42, 10.75, 4.18], [8.02, 4.73, 0.66], [1.76, 12.65, 11.09], [4.74, 0.5, 9.84], [2.95, 6.07, 12.73], [5.7, 2.97, 1.89], [4.5, 4.5, 4.83], [3.72, 2.96, 3.19], [7.52, 10.16, 3.53], [10.9, 8.06, 3.53], [6.64, 6.0, 6.86], [5.93, 0.38, 7.82], [3.1, 8.04, 5.46], [3.73, 9.63, 12.72], [7.22, 1.77, 3.27], [13.46, 0.4, 11.0], [14.02, 13.19, 7.22], [9.85, 4.86, 13.6], [0.8, 1.49, 5.29], [13.04, 9.98, 0.77], [13.72, 10.05, 11.78], [0.34, 10.38, 6.44], [9.45, 11.24, 7.68], [10.16, 8.88, 13.23], [0.4, 14.03, 0.5], [4.39, 4.86, 14.13], [8.54, 4.06, 9.72], [9.52, 4.36, 5.57], [9.91, 1.7, 11.93], [7.14, 10.85, 0.25], [3.51, 10.29, 8.97], [12.64, 7.93, 8.19], [12.6, 14.13, 4.1], [2.57, 13.32, 3.1], [6.26, 12.56, 7.36], [12.15, 6.27, 4.44], [1.0, 5.22, 4.24], [2.0, 11.04, 2.93], [13.16, 12.16, 9.2], [11.87, 13.07, 6.13], [1.95, 1.99, 12.11], [6.73, 0.66, 11.21], [13.55, 4.5, 6.88], [4.62, 13.32, 4.24], [5.31, 8.83, 8.56], [10.81, 9.63, 5.27], [7.26, 12.58, 13.08], [9.57, 13.5, 2.05], [5.96, 1.8, 13.1], [5.2, 5.43, 10.17], [11.76, 12.77, 2.35]]}}, "density": {"method": "The volume that VASP's r²SCAN+rVV10 gave after the learned potential's quench.", "known_error": "It was about 4% under the measured density in 32 chalcogenide glasses and films.", "g_per_cm3": 4.44}, "thermal_conductivity": {"method": "Calculated by the harmonic theory of Allen and Feldman, in r²SCAN+rVV10 without spin, by our plane-wave PAW DFT code. That relaxed the cell's atoms again at its volume, to 0.003 eV/Å, and found its force constants by perturbation theory, at 300 eV and Γ. They were interpolated to 4×4×4 wavevectors, with the long-ranged forces of the Born charges. A mode's diffusivity sums its couplings to the others by the heat flux, and we gave that sum's delta function a Gaussian's standard deviation of 0.36 meV, which is four spacings of the lower half of the modes. The modes have Bose–Einstein statistics, and the structure is frozen at every temperature. Anharmonicity, the long free paths of sound waves, any electrons' heat and a film's interfaces are left out.", "known_error": "It usually reads low, and it failed its check on changes. For about 35 chalcogenide glasses and films at room temperature, it gave a median of about 0.75 of the measured value, and 0.6 to 1.15 for eight in ten. Most bulk selenides read about 0.7, as did Ge₂Sb₂Te₅, the best-measured film, while one laboratory's films and two Te-rich glasses mostly read high. It followed the changes among bulk Ge–Ga–Se glasses, but among like tellurides it did worse than assuming none. Other temperatures are unchecked, and many such glasses soften or crystallise below 600 K.", "at_300_k_w_per_m_k": 0.139, "along_x_y_and_z_at_300_k_w_per_m_k": [0.139, 0.128, 0.149], "by_temperature_w_per_m_k": {"100 K": 0.128, "150 K": 0.135, "200 K": 0.137, "250 K": 0.138, "300 K": 0.139, "400 K": 0.14, "500 K": 0.14, "600 K": 0.14}}, "run_times": ["r²SCAN+rVV10 relaxation, perturbation theory with a field and Allen–Feldman sums in our DFT code (100 atoms): 951 s on 16 vCPUs (AMD EPYC)."]}